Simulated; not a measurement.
{"formula": "Ca2PtAl3", "space_group": "P6_3/mmc", "property": "electric field gradients and quadrupole couplings", "method": {"name": "r²SCAN", "program": "dft", "known_error": "These runs use's own PAW data, which differ from the ground state's."}, "notes": ["The gradients are for atoms at rest. Vzz is the tensor's principal value of largest size. A coupling is the size of eQVzz/h, for the isotope's tabulated quadrupole moment Q (Stone, IAEA, INDC(NDS)-0833, 2021).", "Spin–orbit coupling is left out, which can move the gradients at and beside Pt. In our tests it moved some heavy elements' by next to nothing, and Bi's in Bi₂Se₃ by over half.", "We haven't compared a gradient at Pt with measurement, so the known error doesn't cover it."], "caution": "Some of these results are doubtful; see the notes after them.", "values": {"sites": {"Ca": {"Vzz_1e21_V_per_m2": 1.39, "asymmetry": 0.0, "isotope": "43Ca", "quadrupole_coupling_size_MHz": 1.37, "highest_NQR_line_MHz": 0.293}, "Pt": {"Vzz_1e21_V_per_m2": -3.48, "asymmetry": 0.0, "Vzz_axis": "along c"}, "Al": {"Vzz_1e21_V_per_m2": -1.45, "asymmetry": 0.11, "isotope": "27Al", "quadrupole_coupling_size_MHz": 5.15, "highest_NQR_line_MHz": 1.54}}}, "structure": {"cell": {"a": 5.591, "c": 8.748}, "sites": [["Ca", "4f", "1/3", "2/3", 0.0569], ["Pt", "2a", 0, 0, 0], ["Al", "6h", 0.8376, 0.6752, 0.25]], "relaxed_in": "r²SCAN", "starting_structure": "a calculated one from the Alexandria database"}, "ground_state": {"method": "r²SCAN", "program": "dft", "energy_above_hull_meV_per_atom": 0, "magnetic_order": "none"}, "notes_on_the_results": {"notes": ["By Löwdin's projections in the DFT code, Pt's d orbitals hold 8.99 electrons, and dxy + dx²−y² − (dxz + dyz)/2 − dz² is +0.12, with z along the axis of Vzz. These counts move charge from anions to cations, so they compare only between sites with like neighbours, and to about 0.03 electron. A positive imbalance makes Vzz more positive, but uneven p orbitals, which aren't counted, often outweigh it.", "The gradient at Pt is what is left of large parts that cancel.", "At Ca and Al, a coarser mesh of k-points may change the gradient by up to a quarter, or by 0.04 × 10²¹ V/m² where it is small."]}, "run_times": {"this_property": ["r²SCAN single point with electric field gradients (12 atoms, 1,152 k-points): 39 s on 4 vCPUs (Intel Xeon).", "r²SCAN single point with electric field gradients on a coarser k-mesh as a check (12 atoms, 486 k-points): 13 s on 4 vCPUs (Intel Xeon).", "r²SCAN single point (12 atoms, 486 k-points): 15 s on 4 vCPUs (AMD EPYC).", "Together these used 4.5 vCPU-minutes."]}}